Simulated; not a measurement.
{"formula": "UBr2Cl", "space_group": "Cmcm", "property": "orbital make-up of the electronic states", "method": {"name": "r²SCAN+rVV10, with Löwdin's projections of the states", "program": "our DFT code", "known_error": "In our tests on 61 crystals, our DFT code and VASP agreed within 0.05 eV on a centre and 1 point on a share nine times in ten, but another choice of orbitals often changes a share by 10 to 60% of itself, and typically moves a centre by 0.1 eV, or by 0.3 for an early metal's d and 0.7 for a metal's p."}, "notes": ["Our DFT code projects the states on free atoms' orbitals, made orthogonal by Löwdin's method, and our own script averages over energy, so counts and shares are approximate.", "A shell's centre is the mean energy of the middle 80% of its filled states, over all its element's atoms, and its marks are the means around their 10% and 90% points. Its count includes its share of the bonds, so a formally empty shell has one too.", "Energies are from the valence-band top, and states are counted down to −12 eV, or −17 for U 6d, Br 4p and Cl 3p. A shell may have gaps between its marks, so its centre is a mean and needn't be a level. Weight in a distant band can pull a mark far out, and the centre too.", "In reality the 5f states of U are much changed by spin–orbit coupling and by correlation, which are left out, so their figures are only a rough guide.", "The shares of the highest filled and the lowest empty state are means over any states that are degenerate with them. Those within 0.3 eV can differ, since a flatter band nearby can outweigh that state.", "The rest of the states lies in shells that aren't named, such as most elements' outer s, or in no orbital, as between the atoms. Most metals' empty p shells aren't projected on, so their neighbours' counts and shares take in part of that weight.", "The d shell of U is wide enough to take in part of the neighbours' states, so its weight in the filled states can be too high.", "These states are calculated without spin–orbit coupling, which would split Br 4p.", "The remaining notes are on the crystal's structure and ground state.", "A partly filled 5f shell has several states in r²SCAN, and a calculation can end in one that is up to 0.1 eV per atom above the lowest, with another gap and another ranking of the magnetic orders.", "The ground state's moments on uranium are the spins alone, without the orbital moments that spin–orbit coupling brings. The real moments on uranium, and their order, may be quite different, or they may vanish.", "r²SCAN puts the filled 5f levels of uranium too high and the empty ones too low, so the real gap may be much wider than r²SCAN's, as it was by 1.5 to 2 eV in our tests of three dioxides.", "With spin–orbit coupling a gap in r²SCAN+rVV10 is usually too narrow, so it needn't be nearer the real one than the gap without.", "r²SCAN+rVV10 can choose the wrong magnetic order, or give one to a crystal that really has none."], "caution": "The crystal's structure or ground state is in some doubt; see the notes after the results.", "values": {"filled_shells": {"U 6d": {"electrons_per_atom": 1.7, "centre_eV": null, "lower_mark_eV": null, "upper_mark_eV": -3.7}, "U 5f": {"electrons_per_atom": 3.2, "centre_eV": -0.44, "lower_mark_eV": -2.5, "upper_mark_eV": -0.2}, "Br 4p": {"electrons_per_atom": 5.2, "centre_eV": -4.35, "lower_mark_eV": -5.8, "upper_mark_eV": -3.3}, "Cl 3p": {"electrons_per_atom": 5.3, "centre_eV": -4.79, "lower_mark_eV": -5.9, "upper_mark_eV": -3.6}}, "shares_within_0.3_eV_of_the_valence_band_top_percent": {"U 5f": 92, "Br 4p": 3, "U 6d": 2, "Cl 3p": 2, "the rest": 1}, "shares_within_0.3_eV_of_the_conduction_band_bottom_percent": {"U 6d": 46, "U 5f": 40, "Br 4p": 6, "Cl 3p": 2, "the rest": 6}, "shares_of_the_highest_filled_state_percent": {"U 5f": 93, "Br 4p": 5, "Cl 3p": 2}, "shares_of_the_lowest_empty_state_percent": {"U 6d": 63, "U 5f": 21, "Br 4p": 6, "Cl 3p": 3, "the rest": 7}, "other_spins_edge_below_the_valence_band_top_eV": 2.74, "other_spins_edge_above_the_conduction_band_bottom_eV": 0.72, "top_and_bottom_have_opposite_spins": false}, "structure": {"cell": {"a": 4.071, "b": 12.448, "c": 9.111}, "sites": [["U", "4c", 0, 0.24, 0.25], ["Br", "8f", 0, 0.14, 0.5634], ["Cl", "4c", 0, 0.5892, 0.25]], "relaxed_in": "r²SCAN+rVV10", "starting_structure": "a calculated one from the Open Quantum Materials Database"}, "ground_state": {"method": "r²SCAN+rVV10", "program": "our DFT code", "energy_above_hull_meV_per_atom": 10, "magnetic_order": "ferromagnetic", "kind_of_order_is_decided_in_this_method": false}, "notes_on_the_results": {"notes": ["Part of U 6d lies far down, among the s bands, which pull its lower mark down to −16.5 eV, and can pull its centre too, which comes out at −6.49 eV, so neither is given as a value.", "The remaining notes are on the crystal's structure and ground state.", "The magnetic order is undecided, since the lowest states are too close to rank with confidence.", "The gap depends on the order: in r²SCAN+rVV10 and on the same k-points, another state, with opposed spins and no net moment, has a gap that is 0.16 eV wider."]}, "run_times": {"this_property": ["Our DFT code, r²SCAN+rVV10 single point with density of states (8 atoms, 256 k-points, 1,176-point k-mesh for the density of states, spin-polarised): 75 s on 16 vCPUs (Intel Xeon)."]}}